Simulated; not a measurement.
{"formula": "CaAuGaAl", "space_group": "C2/m", "property": "Mössbauer parameters", "of": {"nucleus": "197Au"}, "method": {"name": "r²SCAN", "program": "dft", "known_error": "Those of linear gold(I) were 11 to 38% too small, and those of square-planar gold(III) up to 1.9 mm/s off, most of all where the measured one is near zero."}, "notes": ["Spin–orbit coupling is left out, which can move the gradients at and beside Au. In our tests it moved some heavy elements' by next to nothing, and Bi's in Bi₂Se₃ by over half.", "The line was fitted to shifts from −1.47 to +2.45 mm/s, so one outside that range may be further off."], "structure": {"cell": {"a": 10.333, "b": 4.425, "c": 6.902, "beta": 90.87}, "sites": [["Ca", "4i", 0.0802, 0, 0.2585], ["Au", "4i", 0.2081, 0, 0.7508], ["Ga", "4i", 0.3721, 0, 0.4444], ["Al", "4i", 0.363, 0, 0.0575]], "relaxed_in": "r²SCAN", "starting_structure": "a calculated one from the Open Quantum Materials Database"}, "values": {"sites": {"Au": {"isomer_shift_mm_per_s": null, "quadrupole_splitting_mm_per_s": -0.95, "Vzz_1e21_V_per_m2": -8.19, "asymmetry": 0.74, "Vzz_axis": "along b"}}}, "ground_state": {"method": "r²SCAN", "program": "dft", "energy_above_hull_meV_per_atom": 47, "magnetic_order": "none"}, "notes_on_the_results": {"notes": ["The parameters are for atoms at rest. Velocities are for the γ ray of 77.3 keV. The splitting has the sign of eQVzz, for the ground level's tabulated quadrupole moment Q of +547 mb (Stone, IAEA, INDC(NDS)-0833, 2021).", "At Au the isomer shift comes out as +4.33 mm/s.", "By Löwdin's projections in the DFT code, Au's d orbitals hold 9.53 electrons, and dxy + dx²−y² − (dxz + dyz)/2 − dz² is 0.00, with z along the axis of Vzz. These counts move charge from anions to cations, so they compare only between sites with like neighbours, and to about 0.03 electron. A positive imbalance makes Vzz more positive, but uneven p orbitals, which aren't counted, often outweigh it.", "The isomer shift is against a source in Pt, from the density at the nucleus by a straight line that is fitted to the measured shifts of 12 sites. It misses those by nearly a fifth of their range, so the shift isn't given as a value."]}, "run_times": {"this_property": ["r²SCAN single point with electric field gradients (8 atoms, 2,560 k-points): 29 s on 16 vCPUs (Intel Xeon).", "r²SCAN single point with electric field gradients on a coarser k-mesh as a check (8 atoms, 1,344 k-points): 61 s on 4 vCPUs (Intel Xeon).", "r²SCAN single point (8 atoms, 576 k-points): 14 s on 16 vCPUs (AMD EPYC).", "Together these used 16 vCPU-minutes."]}}